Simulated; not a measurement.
{"fragment": "CH2CNH", "formula": "C2H3N", "face": "Pt(111)", "about": "Part of a network of reactions for the thermal atomic layer deposition of Pt on itself. The slab was cut from the crystal at rev-vdW-DF2's lattice (a = 3.954 Å), and is 6.8 Å thick, with its lowest 50% of atoms held. In rev-vdW-DF2's tests of this slab with Cl, CO and an adatom, a finer k-mesh than the energies' moved an energy of adsorption by up to 0.02 eV (1.5%), a wider cell (where the site was the same) by 0.03 eV (1.7%), and more held layers by 0.04 eV (2.7%), where the percentages are of those energies' mean size.", "method": "Plane-wave PAW DFT. rev-vdW-DF2 made the structures and vibrations, from starts that learned potentials proposed, and r²SCAN+rVV10, optB88-vdW and RPBE are single points on those structures. optB88-vdW is close kin to rev-vdW-DF2, so their agreement shows little, and RPBE has no dispersion, so it binds large fragments too weakly. A star marks what is adsorbed. Each fragment is alone in its cell on a clean face, where a film that grows is crowded and rough. Energies are electronic, with no zero-point energy unless they say so. The slab is Pt76, with its lowest 38 atoms held, in a cell of 1.29 nm² by 22.5 Å, with a dipole correction. Its k-mesh is 2×2 shifted for structures and 3×3 shifted for energies, which are extrapolated from a Gaussian smearing of 0.2 eV. Each energy had a search for lower electronic states. rev-vdW-DF2's also tested for a magnet, and the other methods have spin only where it found one. Free molecules and solids were relaxed in rev-vdW-DF2 too, in cells and meshes of their own, and each method has one cutoff for them and the slab. Atoms count as bonded within 1.22 times the sum of their covalent radii plus 0.1 Å, and hollows of different stacking aren't told apart. Wavenumbers are with the slab held still, so by the reduced mass the stretch of a bond to one of its atoms is too low, by up to about half where that atom is much the lighter.", "search": "The learned potential PET-MAD relaxed 112 starts, which were made by docking it at random sites. It then tried 64 changes to the lowest. Another learned potential relaxed 144 more starts. DFT relaxed 5 of the proposed structures.", "known_errors": ["Against 9 binding energies of H, O and small molecules on Ru, Rh and Ir, derived from measurements, the mean absolute error was 0.33 eV (29% of the mean size) in rev-vdW-DF2, 0.49 (43%) in r²SCAN+rVV10, 0.33 (29%) in optB88-vdW and 0.29 (25%) in RPBE. In rev-vdW-DF2, all of them were too strong. RPBE's error is mostly that of NH₃ and two alkanes, which it binds too weakly or not at all. In rev-vdW-DF2, 7 differences between them of over 0.2 eV (0.61 on average) were 25% off, and 100% had the right sign. So rev-vdW-DF2 missed our pass mark (0.2 eV and 25%, with differences under 50% off and 85% right in sign). Trends between faces are barely tested. No measured case had a halogen, a precursor or a large ligand, or was on Mo or a compound.", "A random 75 early fragments were searched again, about three times as hard and from another seed. In rev-vdW-DF2 that found a state over 0.1 eV lower (3% of a mean formation energy) in 6 of them, by at most 0.8 eV. The larger ones among them had had about 50 to 65 starts on PET-MAD, where later ones have 112."], "adsorption_energy_eV": {"reaction": "CH2CNH(g) → CH2CNH*", "rev-vdW-DF2": -2.02, "r²SCAN+rVV10": -2.44, "optB88-vdW": -1.9, "RPBE": -0.91, "range": "1.53 eV, 84% of their mean size (0.54 eV without RPBE)", "signs": "agree"}, "formation_energy_eV": {"reaction": "2 CH4(g) + NH3(g) → CH2CNH* + 4 H2(g)", "rev-vdW-DF2": 2.28, "r²SCAN+rVV10": 2.33, "optB88-vdW": 2.33, "RPBE": 3.52, "range": "1.24 eV, 47% of their mean size (0.05 eV without RPBE)", "signs": "agree"}, "desorption": {"about": "Whole, by detailed balance with an ideal gas, assuming that every collision sticks with no barrier, on 15 sites a nm². It may react sooner. The adsorbate's atoms vibrate harmonically on a rigid slab, with imaginary modes and those under 50 cm⁻¹ raised to that, which understates the entropy of what is loosely bound.", "°C": [200, 300, 400], "rev-vdW-DF2_zero_point_change_on_adsorbing_eV": 0.1, "free_energy_of_adsorption_at_10_Pa_eV": {"rev-vdW-DF2": [-0.57, -0.28, 0.0], "r²SCAN+rVV10": [-0.99, -0.7, -0.42], "optB88-vdW": [-0.45, -0.16, 0.13], "RPBE": [0.54, 0.83, 1.12]}, "log10_rate_constant_per_s": {"rev-vdW-DF2": [-2.0, 1.6, 4.0], "r²SCAN+rVV10": [-6.5, -2.1, 0.9], "optB88-vdW": [-0.7, 2.7, 5.0], "RPBE": [9.9, 11.4, 12.4], "range": [16.4, 13.5, 11.5], "range_without_RPBE": [5.8, 4.8, 4.1]}}, "in_rev-vdW-DF2": {"bonded": "C to 1 Pt; C to 2 Pt; N to 1 Pt", "bonds_to_the_slab_Å": {"C1–Pt(s)": [2.15], "C4–Pt(s)": [2.03, 2.35], "N5–Pt(s)": [2.04]}, "own_bonds_Å": {"C1–H2": 1.09, "C1–H3": 1.1, "C1–C4": 1.45, "C4–N5": 1.33, "N5–H6": 1.03}, "bader_charge_e": -0.14, "bader_charges_e": {"C1": -0.06, "H2": 0.07, "H3": 0.05, "C4": 0.43, "N5": -1.02, "H6": 0.39}, "work_function_eV": {"clean": 5.95, "with_it": 5.34}, "d_band_centre_of_the_bonded_atoms_when_clean_eV": -2.18, "largest_move_of_a_slab_atom_Å": 0.22, "wavenumbers_cm-1": "146 217 267 394 416 442 564 666 751 945 968 1058 1199 1363 1414 2981 3070 3350", "poses_and_their_eV_above_it_on_the_structures_mesh": [["C to 1 Pt; C to 2 Pt; N to 1 Pt", 0.0], ["C to 1 Pt; C to 2 Pt; N to 2 Pt", 0.08], ["C to 1 Pt (×2)", 0.1], ["C to 1 Pt (×2); N to 1 Pt", 0.19]], "structure_Å": "C1 0.00 0.00 2.18; H2 0.67 0.84 2.38; H3 -0.85 -0.09 2.87; C4 0.57 -1.23 1.67; N5 0.05 -2.42 1.93; H6 -0.67 -2.47 2.65; Pt(s) -0.68 0.04 0.14; Pt(s) 1.92 -1.19 0.15; Pt(s) -0.37 -3.09 0.05"}, "run_times": ["a search for a fragment's poses with the learned potential PET-MAD (82 atoms): 421 s on 16 vCPUs (AMD EPYC).", "relaxations with a learned potential, and not DFT (82 atoms): 18 s on one shared H100.", "rev-vdW-DF2 relaxation of a slab, 6 runs (76 to 82 atoms): 85 to 377 s each on 16 vCPUs (AMD EPYC, Intel Xeon).", "rev-vdW-DF2 single point on a slab, with a search for lower electronic states, 4 runs (76 to 82 atoms): 46 to 1,056 s each on 16 vCPUs (AMD EPYC, Intel Xeon).", "r²SCAN+rVV10 single point on a slab, with a search for lower electronic states, 2 runs (76 to 82 atoms): 208 to 256 s each on 16 vCPUs (AMD EPYC).", "optB88-vdW single point on a slab, with a search for lower electronic states, 2 runs (76 to 82 atoms): 67 to 71 s each on 16 vCPUs (AMD EPYC).", "RPBE single point on a slab, with a search for lower electronic states, 2 runs (76 to 82 atoms): 69 to 78 s each on 16 vCPUs (AMD EPYC, Intel Xeon).", "rev-vdW-DF2 force constants of an adsorbate by finite differences in the DFT code (82 atoms): 619 s on 16 vCPUs (AMD EPYC)."]}